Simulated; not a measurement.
{"formula": "LaNi8P2", "space_group": "C2/m", "property": "relaxed structure and formation energy", "method": {"name": "r²SCAN", "program": "dft", "known_error": "On alloys and other crystals with few anions or none in our tests, it missed measured formation enthalpies by 0.05 eV per atom and volumes by 1.5% on average. Its competing phases and elements may have used any of our builds. Put on one zero, their energies agreed within 0.13 meV per atom in nine of ten, but about one magnetic run in fifty ended in another state."}, "notes": ["A learned potential took the relaxation's first steps, and DFT finished it. No distortion of lower symmetry was looked for, except any that an order of spins or orbitals brings, so the crystal may be unstable against one.", "The hull is built from a list of measured and predicted phases of these elements, in the same method. Most of those were relaxed by a learned potential and then loosely by DFT, which in a few left the potential's cell as it was.", "In our tests the cohesive energies of 22 transition metals missed by 0.4 eV per atom on average, and a compound carries its elements' errors in proportion.", "The states at the Fermi level are averaged over about 0.1 eV.", "A label such as Ni1 counts that element's sites, in the structure's order.", "The formation energy is relative to double hcp La, ferromagnetic fcc Ni and black P (measured enthalpies usually start from red P or else from white P, which lies higher).", "Our list of phases has no other structure of this formula, so none was compared."], "structure": {"cell": {"a": 10.921, "b": 3.692, "c": 8.709, "beta": 128.47}, "sites": [["La", "2a", 0, 0, 0], ["Ni", "4i", 0.0394, 0, 0.392], ["Ni", "4i", 0.2366, 0, 0.8851], ["Ni", "4i", 0.3178, 0, 0.6384], ["Ni", "4i", 0.3386, 0, 0.3703], ["P", "4i", 0.4256, 0, 0.2082]], "relaxed_in": "r²SCAN", "before_relaxation": {"source": "a calculated one, made by putting other elements into a structure from the Materials Project or the Crystallography Open Database and relaxing it with the learned potential PET-OMat", "space_group": "C2/m", "cell": {"a": 10.954, "b": 3.718, "c": 8.711, "beta": 127.91}, "sites": [["La", "2a", 0, 0, 0], ["Ni", "4i", 0.0383, 0, 0.389], ["Ni", "4i", 0.2382, 0, 0.8859], ["Ni", "4i", 0.3174, 0, 0.6422], ["Ni", "4i", 0.3407, 0, 0.3717], ["P", "4i", 0.4262, 0, 0.2057]]}}, "values": {"formation_energy_eV_per_atom": -0.497, "energy_above_hull_meV_per_atom": 30, "cohesive_energy_eV_per_atom": 4.85, "band_gap_eV": 0.0, "states_at_fermi_level_per_eV_per_atom": 0.59, "unenhanced_sommerfeld_coefficient_mJ_per_K2_per_mol_of_atoms": 1.39, "density_g_per_cm3": 8.1, "volume_Å3_per_atom": 12.5, "magnetic_order": "none", "dimensions_of_bonding": 3, "is_polar": false, "nearest_neighbours_Å": {"Ni–P": 2.14, "La–Ni": 3.02}, "neighbours": {"La": "14 Ni at 3.02 to 3.30 Å, 4 P at 3.03 Å and 2 La at 3.69 Å [2 more P at 3.80 Å]", "Ni1": "2 P at 2.24 Å, 9 Ni at 2.39 to 2.78 Å and 1 La at 3.16 Å", "Ni2": "3 P (1 at 2.23 and 2 at 2.33 Å), 6 Ni (1 at 2.42, 4 at 2.60 and 1 at 2.79 Å) and 3 La (2 at 3.02 and 1 at 3.30 Å)", "Ni3": "1 P at 2.23 Å, 9 Ni at 2.39 to 2.79 Å and 2 La at 3.08 Å", "Ni4": "1 P at 2.14 Å, 10 Ni at 2.46 to 2.78 Å and 1 La at 3.04 Å", "P": "7 Ni at 2.14 to 2.33 Å and 2 La at 3.03 Å"}, "lowest_mixture_of_other_formulas": [{"formula": "La2Ni12P5", "space_group": "P2_1/m", "share_of_atoms": 0.576, "formation_energy_eV_per_atom": -0.715, "structure_is_from": "the Materials Project"}, {"formula": "Ni", "share_of_atoms": 0.333}, {"formula": "LaNiP", "space_group": "P6_3/mmc", "share_of_atoms": 0.091, "formation_energy_eV_per_atom": -1.277}], "energy_above_that_mixture_meV_per_atom": 30}, "notes_on_the_results": {"notes": ["Through its 4 P, La shares edges with 2 La and 4 Ni, and corners with 20 Ni. Through its 2 P, Ni1 shares edges with 1 La and 1 Ni, and corners with 2 La and 10 Ni (Ni–P–Ni 69 to 150°). Through its 3 P, Ni2 shares edges with 1 La and 3 Ni, and corners with 4 La and 12 Ni (Ni–P–Ni 71 to 150°). Through their 1 P, Ni3 and Ni4 each share corners with 2 La and 6 Ni (Ni–P–Ni 69 to 127°).", "No lower state came from starting with parallel or opposed spins."]}, "run_times": {"relaxation_and_ground_state": ["The learned potential PET-OMat, first guess at the structure, which DFT may not use (11 atoms): 7 s on 4 vCPUs (Intel Xeon).", "r²SCAN single point, 4 runs (11 atoms): from 12 s (225 k-points, light settings) to 19 s (72 k-points, spin-polarised) on 4 vCPUs (AMD EPYC), summing to 55 s.", "r²SCAN single point, 9 runs: from 6 s (11 atoms, 225 k-points, spin-polarised, light settings) to 28 s (22 atoms, 120 k-points, spin-polarised, light settings) on 16 vCPUs (AMD EPYC), summing to 2.3 min.", "r²SCAN relaxation (11 atoms, 300 k-points, 6 steps): 20 s on 16 vCPUs (AMD EPYC).", "r²SCAN single point with band energies (11 atoms, 375 k-points, bands at 429 k-points): 20 s on 16 vCPUs (AMD EPYC).", "Together these used 51 vCPU-minutes."]}}